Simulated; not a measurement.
{"formula": "CrBe12", "space_group": "I4/mmm", "property": "magnetocrystalline anisotropy and orbital moments", "method": {"name": "r²SCAN with spin–orbit coupling, in the projected form, by second variation, summed by tetrahedra", "program": "dft", "known_error": "On 20 ferromagnetic metals in our tests, given their measured structures and orders, it had the measured easy direction for 16 and the anisotropy constant within a factor of two for 10, but another order can reverse its sign. r²SCAN has no unique form for spins that can tilt. On 60 random magnets with small cells, in the DFT code but with smearing, older PAW data and coarser k-meshes, the spin–orbit part in its multicollinear form, which we trust less, differed from the projected form's by a median of 21%, and had the other sign for 6. In the projected form, second variation came within 10% of self-consistent runs for 56 of the 58 of those that had both."}, "notes": ["The anisotropy field is 2K/M, the magnetic hardness is √(K/μ₀M²), and the bound on the energy product is for a coercivity as large as that field.", "The anisotropy is for 0 K, and includes the dipolar energy. We haven't tested the orbital moments against measurements.", "An element's sites are numbered as they come in the structure.", "The remaining notes are on the crystal's structure and ground state.", "r²SCAN puts the magnetic metals Cr, Fe and Co too low in energy beside many of their compounds, so one that has been made can seem unstable, most of all where that element is among its competing phases.", "r²SCAN can give a metal moments that are too large, or that the real one lacks, and can choose the wrong order."], "structure": {"cell": {"a": 7.229, "c": 4.118}, "sites": [["Cr", "2a", 0, 0, 0], ["Be", "8f", 0.25, 0.25, 0.25], ["Be", "8i", 0.349, 0, 0], ["Be", "8j", 0.2871, 0.5, 0]], "relaxed_in": "r²SCAN", "starting_structure": "a calculated one from the Materials Project"}, "values": {"anisotropy_constant_MJ_per_m3": 0.079, "anisotropy_energy_meV_per_magnetic_atom": 0.053, "easy_axis": "c", "direction_is_clear_of_the_k_point_error": true, "anisotropy_field_T": 0.93, "magnetic_hardness_parameter": 1.48, "bound_on_the_energy_product_kJ_per_m3": 9, "spin_magnetisation_T": 0.21, "orbital_moments_μB": {"spins along c": {"Cr": -0.012}, "spins along a": {"Cr": -0.007}}}, "measured": ["Measured: saturation moment per atom 0.023 μB (Mn12Th type)."], "ground_state": {"method": "r²SCAN", "program": "dft", "energy_above_hull_meV_per_atom": 7, "magnetic_order": "ferromagnetic"}, "notes_on_the_results": {"notes": ["Spin–orbit coupling is added to the collinear state by second variation. In r²SCAN the spin moments within atomic spheres are Cr 2.39, Be2 −0.03, Be3 −0.03 μB.", "The easy axis is c. Spins at right angles to it, along a, cost 0.053 meV per magnetic atom more, so K = 0.079 MJ/m³, to within about 0.003 from the k-points and how they are summed.", "In meV per magnetic atom, the energy along a less that along c is made of +0.0393 from spin–orbit coupling in second variation with smearing, +0.0029 from removing the smearing and +0.0109 from the dipolar fields between the atoms (without a sample's shape). Half the change in each element's spin–orbit energy is Cr +0.0389, Be +0.0000. That splits what two elements cause together equally between them, and would add up to the first part if second order were exact.", "Orbital moments are means over a site's atoms, projected on orthogonalised (Löwdin) atomic orbitals, in second variation, and positive where parallel to the atom's spin.", "The dipolar part is summed over the spin density of the run without spin–orbit coupling. It leaves out each atom's field on itself, taking an atom to be all the points that lie nearest to it.", "In its projected form, r²SCAN sees the spin density only along the direction that is being tested, so a tilt of the spins away from that direction has no exchange field.", "The finest k-mesh has 2,880 points. The directions' energies are summed on it by tetrahedra, which have no smearing but converge more slowly with the k-mesh. The density, the spin and orbital moments and the elements' shares have a Gaussian smearing of 0.1 eV. The PAW data and the cutoff, of 528 eV, are the defaults of the DFT code."]}, "run_times": {"this_property": ["r²SCAN single point (13 atoms, 360 k-points, spin-polarised): 12 s on 4 vCPUs (Intel Xeon).", "NumPy and SciPy, dipolar sum over the spin density: 7 s on 4 vCPUs (Intel Xeon).", "r²SCAN single point with force-theorem magnetic anisotropy, continued from the converged state (13 atoms, 360 k-points, 2,880-point k-mesh for the non-self-consistent bands, spin-polarised): 89 s on 4 vCPUs (Intel Xeon).", "Together these used 7.2 vCPU-minutes."]}}